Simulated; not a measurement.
{"formula": "Rb3KAu2Sb2", "space_group": "Pm", "property": "Mössbauer parameters", "of": {"nucleus": "197Au"}, "method": {"name": "r²SCAN+rVV10", "program": "dft", "known_error": "Those of linear gold(I) were 11 to 38% too small, and those of square-planar gold(III) up to 1.9 mm/s off, most of all where the measured one is near zero."}, "notes": ["Spin–orbit coupling is left out, which can move the gradients at and beside Au and Sb. In our tests it moved some heavy elements' by next to nothing, and Bi's in Bi₂Se₃ by over half.", "The line was fitted to shifts from −1.47 to +2.45 mm/s, so one outside that range may be further off.", "The remaining notes are on the crystal's structure and ground state.", "The gap in r²SCAN+rVV10 is typically 20 to 30% too narrow, by our tests."], "structure": {"cell": {"a": 6.488, "b": 6.695, "c": 6.891, "beta": 107.61}, "sites": [["Rb", "1a", 0, 0, 0], ["Rb", "1a", 0.3498, 0, 0.6753], ["Rb", "1b", 0.0325, 0.5, 0.3111], ["K", "1b", 0.6866, 0.5, 0.6359], ["Au", "2c", 0.5139, 0.2517, 0.1619], ["Sb", "1a", 0.7675, 0, 0.4255], ["Sb", "1b", 0.2692, 0.5, 0.8866]], "relaxed_in": "r²SCAN+rVV10", "starting_structure": "a calculated one from the Open Quantum Materials Database"}, "values": {"sites": {"Au": {"isomer_shift_mm_per_s": null, "quadrupole_splitting_mm_per_s": -5.25, "Vzz_1e21_V_per_m2": -49.5, "asymmetry": 0.04, "Vzz_axis": "towards a neighbouring Sb"}}}, "ground_state": {"method": "r²SCAN+rVV10", "program": "dft", "energy_above_hull_meV_per_atom": 3, "magnetic_order": "none"}, "notes_on_the_results": {"notes": ["The parameters are for atoms at rest. Velocities are for the γ ray of 77.3 keV. The splitting has the sign of eQVzz, for the ground level's tabulated quadrupole moment Q of +547 mb (Stone, IAEA, INDC(NDS)-0833, 2021).", "At Au the isomer shift comes out as +3.72 mm/s.", "By Löwdin's projections in the DFT code, Au's d orbitals hold 9.80 electrons, and dxy + dx²−y² − (dxz + dyz)/2 − dz² is +0.15, with z along the axis of Vzz. These counts move charge from anions to cations, so they compare only between sites with like neighbours, and to about 0.03 electron. A positive imbalance makes Vzz more positive, but uneven p orbitals, which aren't counted, often outweigh it.", "The isomer shift is against a source in Pt, from the density at the nucleus by a straight line that is fitted to the measured shifts of 12 sites. It misses those by nearly a fifth of their range, so the shift isn't given as a value."]}, "run_times": {"this_property": ["r²SCAN+rVV10 single point with electric field gradients (8 atoms, 150 k-points): 37 s on 4 vCPUs (Intel Xeon).", "r²SCAN+rVV10 single point (8 atoms, 150 k-points): 68 s on 4 vCPUs (Intel Xeon).", "Together these used 7.0 vCPU-minutes."]}}